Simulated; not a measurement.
{"formula": "AgPSe4", "space_group": "C2/c", "property": "relaxed structure and formation energy", "method": {"name": "r²SCAN+rVV10", "program": "dft", "known_error": "On layered crystals in our tests, it missed measured formation enthalpies by 0.08 eV per atom and volumes by 1.9% on average. Its competing phases and elements may have used any of our builds. Put on one zero, their energies agreed within 0.13 meV per atom in nine of ten, but about one magnetic run in fifty ended in another state."}, "notes": ["A learned potential took the relaxation's first steps, and DFT finished it. No distortion of lower symmetry was looked for, except any that an order of spins or orbitals brings, so the crystal may be unstable against one.", "The hull is built from a list of measured and predicted phases of these elements, in the same method. Most of those were relaxed by a learned potential and then loosely by DFT, which in a few left the potential's cell as it was.", "In our tests the cohesive energies of 22 transition metals missed by 0.4 eV per atom on average, and a compound carries its elements' errors in proportion.", "A label such as Se1 counts that element's sites, in the structure's order.", "The formation energy is relative to fcc Ag, black P (measured enthalpies usually start from red P or else from white P, which lies higher) and trigonal Se.", "Our list of phases has no other structure of this formula, so none was compared.", "r²SCAN+rVV10 puts Cu's and Ag's filled d levels too high, so such a compound's gap is typically 0.6 to 1.1 eV too narrow, and can close."], "caution": "Some of these results are doubtful; see the notes after them.", "values": {"formation_energy_eV_per_atom": 0.003, "energy_above_hull_meV_per_atom": 99, "cohesive_energy_eV_per_atom": 2.92, "band_gap_eV": 0.53, "gap_is_direct": true, "least_direct_gap_eV": 0.53, "density_g_per_cm3": 4.57, "volume_Å3_per_atom": 27.57, "magnetic_order": "none", "dimensions_of_bonding": 2, "is_polar": false, "nearest_neighbours_Å": {"P–Se": 2.14, "Ag–Se": 2.63}, "neighbours": {"Ag": "6 Se (2 at 2.63, 2 at 2.79 and 2 at 3.44 Å) [2 more Se at 3.86 Å]", "P": "4 Se (2 at 2.14 and 2 at 2.31 Å)", "Se1": "1 P at 2.31 Å, 1 Se at 2.38 Å (P–Se–Se 96°) and 2 Ag at 2.79 and 3.44 Å", "Se2": "1 P at 2.14 Å and 1 Ag at 2.63 Å (P–Se–Ag 103°)"}, "shortest_distances_of_other_pairs_Å": {"Ag–P": 3.74}, "lowest_mixture_of_other_formulas": [{"formula": "Ag2PSe3", "space_group": "P2_12_12_1", "share_of_atoms": 0.5, "formation_energy_eV_per_atom": -0.162, "structure_is_from": "the Materials Project"}, {"formula": "P2Se7", "space_group": "P-1", "share_of_atoms": 0.375, "formation_energy_eV_per_atom": -0.041, "structure_is_by_analogy": true}, {"formula": "Se", "share_of_atoms": 0.125}], "energy_above_that_mixture_meV_per_atom": 99}, "structure": {"cell": {"a": 7.365, "b": 17.602, "c": 5.773, "beta": 117.87}, "sites": [["Ag", "4e", 0, 0.1703, 0.25], ["P", "4e", 0, 0.6317, 0.25], ["Se", "8f", 0.1766, 0.2889, 0.1037], ["Se", "8f", 0.2039, 0.4288, 0.6475]], "relaxed_in": "r²SCAN+rVV10", "before_relaxation": {"source": "a calculated one from the Alexandria database", "space_group": "C2/c", "cell": {"a": 7.526, "b": 17.678, "c": 6.383, "beta": 110.86}, "sites": [["Ag", "4e", 0, 0.1665, 0.25], ["P", "4e", 0, 0.6412, 0.25], ["Se", "8f", 0.1414, 0.2859, 0.0636], ["Se", "8f", 0.2002, 0.4216, 0.6434]]}}, "notes_on_the_results": {"notes": ["With a gap as narrow as this crystal's, r²SCAN+rVV10 can put the wrong valley lowest, as it does in Ge.", "Through its 6 Se, Ag shares edges with 2 Ag, and corners with 6 P. Through its 4 Se, P shares corners with 6 Ag.", "The strongest bonds, judged by their lengths, form layers, and the shortest contact between those is Se–Se at 3.66 Å.", "No moments survive from a start with parallel spins.", "The band gap is direct, at Γ."]}, "run_times": {"relaxation_and_ground_state": ["The learned potential PET-MAD, first guess at the structure, which DFT may not use (12 atoms): 9 s on 4 vCPUs (AMD EPYC).", "r²SCAN+rVV10 single point (12 atoms, 24 k-points, spin-polarised): 20 s on 4 vCPUs (AMD EPYC).", "r²SCAN+rVV10 single point (12 atoms, 160 k-points): 12 s on 16 vCPUs (AMD EPYC).", "r²SCAN+rVV10 relaxation, 3 runs (12 atoms): from 13 s (60 k-points, 6 steps) to 15 s (24 k-points, 12 steps) on 16 vCPUs (AMD EPYC), summing to 41 s.", "r²SCAN+rVV10 single point with band energies (12 atoms, 72 k-points, bands at 131 k-points): 19 s on 16 vCPUs (AMD EPYC).", "r²SCAN+rVV10 single point with band energies (12 atoms, 72 k-points, bands at 5 k-points): 21 s on 4 vCPUs (AMD EPYC).", "Together these used 23 vCPU-minutes."]}}